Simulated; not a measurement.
{"material": "amorphous Sm₀.₆Al₀.₄O₁.₅ on 4H-SiC", "family": "amorphous insulators on GaN and silicon carbide", "design": {"channel": "4H-SiC", "host": "Sm", "guest": "Al", "share": 0.4, "nitrogen": 0}, "what": "one cell of amorphous Sm₀.₆Al₀.₄O₁.₅", "formula": "Al17Sm25O63", "method": "Quenched from the melt with the learned potential PET-MAD, which also gave the vibrations, and relaxed with its cell in r²SCAN (our DFT code). The gap with vibrations is from one snapshot, so its difference from the gap at rest is noisy. A gap is at Γ. It passes over one filled level for every 20 anions, and up to as many empty ones that are spread over fewer than ten atoms. The optical permittivity is from r²SCAN in VASP.", "check_against_measurements": {"summary": "Barriers for holes were compared with 18 photoemission values from three groups, mostly of simple oxides on GaN. A change of insulator within one group's values was 0.63 eV off, against 1.03 eV for predicting no change, but among the metal oxides alone it was hardly better than predicting no change. Barriers for electrons failed the same check (1.6 eV off, no better than no change), and oxynitrides, the interface's own dipole and the other properties are unchecked.", "properties": {"barrier for holes": {"bar": "missed, with an error in a change of 0.63 eV, where 0.5 was allowed and predicting no change gives 1.03", "least_change_taken_as_resolved": "0.65 eV"}}, "failed": {"barrier for electrons": "an error in a change of 1.63 eV, against a bar of 0.50 and 1.60 for predicting no change"}}, "known_limit": "Against 12 measured cases on GaN and SiC, ten of this method's conduction edges were within about 0.8 eV, as often high as low. MgO's was about 3 eV too low, and that of an oxide of Al and Ti 1.5 eV too high. So a change in the barrier for electrons between insulators was no better than predicting none. Where our DFT code holds a lanthanide's 4f shell in the core, it uses pslibrary's PAW files with an added f projector. That projector was set by agreement with VASP, so a repeat in VASP isn't wholly independent.", "caveats": ["The learned potential treated Sm as Y. DFT has Sm with its 4f shell in the core, so the edges leave out any 4f levels.", "By our own rule, a cell is partly crystallised if its cations' strongest Bragg peak is over half a perfect crystal's. Glassy ones have 0.15 to 0.4 of it, and some lie between.", "The hybrid's gaps of these glasses can miss those of real films by about 2 eV either way. Silica's is 9.9 eV against a measured 8.9 (Afanas'ev and Stesmans, 2000), and MgO's barriers on GaN are 2.3 eV for holes and 0.1 for electrons, against a measured 1.2 and 2.8 (Supardan and colleagues, 2019)."], "quench_ps": 13.8, "partly_crystallised": false, "density_g_cm3": 5.765, "optical_permittivity_zz": 3.478, "gap_ev": {"r2scan": 4.199, "hse06": 5.164, "dielectric_dependent_pbe0": 6.236, "dielectric_dependent_pbe0_with_vibrations": 6.118}, "cations": {"Al": {"anions_around": 4.235, "median_bond_angstrom": 1.776}, "Sm": {"anions_around": 6.6, "median_bond_angstrom": 2.368}}, "largest_force_left_ev_angstrom": 0.019, "structure_from_learned_potential": {"lattice_angstrom": [[11.283, 0.0, 0.0], [0.0, 11.283, 0.0], [0.0, 0.0, 11.283]], "sites_fractional": [["O", 0.3989, 0.2038, 0.0157], ["Al", 0.5045, 0.1901, 0.1313], ["Sm", 0.658, 0.9397, 0.8859], ["Sm", 0.0135, 0.111, 0.8821], ["Al", 0.4078, 0.7642, 0.781], ["O", 0.8495, 0.9873, 0.9576], ["O", 0.8876, 0.7291, 0.9768], ["Al", 0.3468, 0.5711, 0.9538], ["O", 0.5459, 0.8323, 0.763], ["O", 0.0311, 0.5664, 0.1867], ["Sm", 0.3377, 0.0729, 0.3779], ["O", 0.1369, 0.348, 0.097], ["O", 0.7159, 0.0926, 0.2698], ["Al", 0.092, 0.966, 0.1501], ["O", 0.9428, 0.9575, 0.2008], ["O", 0.0244, 0.9274, 0.8033], ["O", 0.3871, 0.2647, 0.7757], ["O", 0.6424, 0.2089, 0.0515], ["O", 0.3234, 0.445, 0.3208], ["Sm", 0.991, 0.3395, 0.6089], ["O", 0.8084, 0.8235, 0.5202], ["O", 0.5907, 0.8902, 0.0643], ["Al", 0.7717, 0.2016, 0.6887], ["O", 0.557, 0.5451, 0.2445], ["O", 0.4609, 0.0721, 0.2195], ["O", 0.3534, 0.4856, 0.5602], ["O", 0.8962, 0.4344, 0.7588], ["Sm", 0.6816, 0.2299, 0.4024], ["O", 0.0412, 0.2544, 0.4521], ["O", 0.5654, 0.6237, 0.5053], ["O", 0.5898, 0.469, 0.6923], ["Sm", 0.9498, 0.7436, 0.186], ["Sm", 0.6422, 0.4206, 0.1024], ["Sm", 0.681, 0.7393, 0.6358], ["O", 0.2749, 0.709, 0.3189], ["O", 0.077, 0.5016, 0.525], ["O", 0.1748, 0.3278, 0.66], ["O", 0.0513, 0.9738, 0.5438], ["Sm", 0.2215, 0.3422, 0.4551], ["O", 0.0409, 0.7654, 0.3605], ["Al", 0.4706, 0.9324, 0.1575], ["Sm", 0.3279, 0.0477, 0.9071], ["O", 0.9774, 0.2057, 0.2157], ["O", 0.6917, 0.0698, 0.704], ["O", 0.3029, 0.6788, 0.0545], ["O", 0.107, 0.8338, 0.0698], ["Sm", 0.9987, 0.084, 0.3891], ["Al", 0.2729, 0.2018, 0.6881], ["O", 0.56, 0.8661, 0.532], ["Sm", 0.8843, 0.9687, 0.6352], ["Sm", 0.9493, 0.3963, 0.1499], ["Al", 0.8507, 0.3552, 0.8856], ["O", 0.6525, 0.6167, 0.0069], ["O", 0.7285, 0.593, 0.7956], ["Sm", 0.2313, 0.5549, 0.1948], ["Sm", 0.6094, 0.719, 0.1617], ["O", 0.7681, 0.3198, 0.5821], ["Al", 0.7564, 0.4624, 0.6763], ["O", 0.5554, 0.0972, 0.4661], ["O", 0.2902, 0.8376, 0.8609], ["Sm", 0.1838, 0.8851, 0.6582], ["Sm", 0.973, 0.67, 0.515], ["O", 0.2832, 0.8948, 0.4704], ["O", 0.7297, 0.2908, 0.8114], ["O", 0.5086, 0.8409, 0.2832], ["Sm", 0.2117, 0.5558, 0.6671], ["Al", 0.2514, 0.8142, 0.0134], ["O", 0.5097, 0.0511, 0.8524], ["O", 0.316, 0.1892, 0.5304], ["Al", 0.5051, 0.4861, 0.5619], ["O", 0.7768, 0.4009, 0.2611], ["O", 0.8001, 0.5656, 0.56], ["Sm", 0.6817, 0.9472, 0.4005], ["Al", 0.1839, 0.8291, 0.3606], ["Sm", 0.8257, 0.107, 0.1195], ["Al", 0.7935, 0.6121, 0.9389], ["Al", 0.5827, 0.5419, 0.8428], ["Al", 0.1323, 0.2112, 0.1707], ["O", 0.2239, 0.2035, 0.2948], ["O", 0.7696, 0.6979, 0.2645], ["O", 0.556, 0.4217, 0.932], ["Sm", 0.2641, 0.3348, 0.9384], ["Al", 0.91, 0.8565, 0.885], ["O", 0.1287, 0.0906, 0.0641], ["O", 0.8295, 0.4676, 0.9969], ["Sm", 0.5493, 0.2426, 0.8682], ["O", 0.3555, 0.4617, 0.0611], ["O", 0.4539, 0.6316, 0.8542], ["O", 0.3407, 0.9257, 0.0729], ["O", 0.7977, 0.84, 0.7746], ["Al", 0.4727, 0.4258, 0.3091], ["O", 0.1862, 0.1728, 0.8388], ["O", 0.0881, 0.715, 0.6509], ["O", 0.9137, 0.2519, 0.9821], ["O", 0.9221, 0.1659, 0.7144], ["Sm", 0.5046, 0.0186, 0.6419], ["O", 0.3123, 0.035, 0.7045], ["O", 0.3374, 0.7307, 0.6474], ["Sm", 0.7121, 0.5447, 0.381], ["Sm", 0.4176, 0.747, 0.4534], ["O", 0.562, 0.4004, 0.4403], ["O", 0.819, 0.0798, 0.4807], ["O", 0.5294, 0.3068, 0.2298], ["O", 0.1695, 0.9674, 0.2857], ["O", 0.2415, 0.5128, 0.8557]]}, "structure_after_r2scan": {"lattice_angstrom": [[11.341, 0.037, -0.114], [0.037, 11.548, 0.094], [-0.114, 0.094, 11.494]], "sites_fractional": [["O", 0.4026, 0.1999, 0.0195], ["Al", 0.5063, 0.1864, 0.1328], ["Sm", 0.6504, 0.9181, 0.9029], ["Sm", 0.0122, 0.1144, 0.8823], ["Al", 0.4058, 0.7628, 0.787], ["O", 0.8452, 0.9834, 0.9518], ["O", 0.8825, 0.7292, 0.9704], ["Al", 0.3663, 0.5701, 0.9593], ["O", 0.539, 0.8326, 0.7634], ["O", 0.0322, 0.5629, 0.1835], ["Sm", 0.3383, 0.0653, 0.378], ["O", 0.1426, 0.3377, 0.0894], ["O", 0.7645, 0.085, 0.298], ["Al", 0.0977, 0.9601, 0.1446], ["O", 0.948, 0.9502, 0.1821], ["O", 0.0184, 0.9276, 0.804], ["O", 0.397, 0.2487, 0.7726], ["O", 0.6437, 0.203, 0.058], ["O", 0.324, 0.4445, 0.3169], ["Sm", 0.9934, 0.3421, 0.6044], ["O", 0.7905, 0.8446, 0.5191], ["O", 0.6016, 0.8876, 0.0887], ["Al", 0.7715, 0.2141, 0.6625], ["O", 0.5597, 0.5301, 0.2477], ["O", 0.4816, 0.0664, 0.2222], ["O", 0.3549, 0.5178, 0.547], ["O", 0.9107, 0.4439, 0.7576], ["Sm", 0.6784, 0.2307, 0.4007], ["O", 0.0417, 0.2523, 0.4436], ["O", 0.5699, 0.6229, 0.4884], ["O", 0.5868, 0.4803, 0.677], ["Sm", 0.9445, 0.741, 0.1822], ["Sm", 0.6349, 0.4199, 0.0968], ["Sm", 0.6746, 0.7386, 0.6349], ["O", 0.2664, 0.7145, 0.3141], ["O", 0.0725, 0.5049, 0.5201], ["O", 0.1881, 0.3331, 0.6536], ["O", 0.0335, 0.9726, 0.5414], ["Sm", 0.2236, 0.3374, 0.4487], ["O", 0.0361, 0.772, 0.3567], ["Al", 0.4746, 0.9294, 0.1648], ["Sm", 0.3232, 0.0478, 0.913], ["O", 0.9875, 0.1967, 0.2057], ["O", 0.6682, 0.1105, 0.7125], ["O", 0.3291, 0.6795, 0.056], ["O", 0.1221, 0.8272, 0.0741], ["Sm", 0.9705, 0.0864, 0.384], ["Al", 0.2739, 0.2009, 0.6898], ["O", 0.5403, 0.8653, 0.5375], ["Sm", 0.8736, 0.9778, 0.6435], ["Sm", 0.9508, 0.3911, 0.144], ["Al", 0.8553, 0.3623, 0.8757], ["O", 0.6632, 0.6171, 0.0274], ["O", 0.7211, 0.587, 0.8028], ["Sm", 0.2342, 0.5618, 0.1916], ["Sm", 0.6033, 0.7073, 0.1812], ["O", 0.7705, 0.3459, 0.5684], ["Al", 0.7606, 0.4648, 0.6819], ["O", 0.5486, 0.0922, 0.459], ["O", 0.2961, 0.8356, 0.8694], ["Sm", 0.1757, 0.8859, 0.6593], ["Sm", 0.9681, 0.6753, 0.513], ["O", 0.2672, 0.8894, 0.4726], ["O", 0.7339, 0.323, 0.7844], ["O", 0.4986, 0.8412, 0.2929], ["Sm", 0.2106, 0.5555, 0.6712], ["Al", 0.2649, 0.8102, 0.0195], ["O", 0.5096, 0.0394, 0.8658], ["O", 0.3173, 0.1808, 0.5345], ["Al", 0.5044, 0.4936, 0.5476], ["O", 0.7778, 0.3857, 0.2575], ["O", 0.7989, 0.5777, 0.5727], ["Sm", 0.6537, 0.9388, 0.3948], ["Al", 0.1773, 0.8327, 0.3558], ["Sm", 0.8265, 0.1035, 0.1146], ["Al", 0.7891, 0.6103, 0.9418], ["Al", 0.5754, 0.5299, 0.8218], ["Al", 0.1404, 0.2036, 0.1653], ["O", 0.2357, 0.203, 0.2871], ["O", 0.7731, 0.6853, 0.2798], ["O", 0.5517, 0.4177, 0.917], ["Sm", 0.2766, 0.3363, 0.939], ["Al", 0.9053, 0.8559, 0.8822], ["O", 0.1379, 0.0844, 0.0618], ["O", 0.8317, 0.4667, 0.9889], ["Sm", 0.5694, 0.2289, 0.8597], ["O", 0.3764, 0.4627, 0.0673], ["O", 0.463, 0.6317, 0.8539], ["O", 0.3479, 0.9225, 0.0794], ["O", 0.7918, 0.8404, 0.7734], ["Al", 0.4708, 0.4175, 0.3037], ["O", 0.1847, 0.1826, 0.8333], ["O", 0.0841, 0.7125, 0.6536], ["O", 0.9038, 0.2533, 0.975], ["O", 0.9164, 0.1798, 0.7211], ["Sm", 0.4952, 0.0243, 0.6472], ["O", 0.3023, 0.0361, 0.7101], ["O", 0.3302, 0.7329, 0.6582], ["Sm", 0.722, 0.5254, 0.3904], ["Sm", 0.4005, 0.7339, 0.4656], ["O", 0.55, 0.3955, 0.4398], ["O", 0.8078, 0.1265, 0.5231], ["O", 0.5272, 0.2984, 0.2318], ["O", 0.169, 0.968, 0.2811], ["O", 0.2561, 0.5184, 0.8637]]}, "run_times": ["r²SCAN and HSE06 on the channel's crystal in our DFT code (8 atoms): 8 s on 16 vCPUs (Intel Xeon).", "melt, quench and vibrations of the glass with PET-MAD, 6 runs (105 atoms): 971 to 1,984 s each on 4 vCPUs (AMD EPYC, Intel Xeon).", "r²SCAN relaxation of the glass in our DFT code, 6 runs (105 atoms): 151 to 386 s each on 16 vCPUs (Intel Xeon).", "levels of the glass in our DFT code, once with HSE06 and twice with dielectric-dependent PBE0, 6 runs (105 atoms): 282 to 460 s each on 16 vCPUs (Intel Xeon).", "melt and quench of the insulator on the channel with PET-MAD, 10 runs (280 atoms): 544 to 1,414 s each on 16 vCPUs (AMD EPYC, Intel Xeon).", "r²SCAN relaxation of the stack in our DFT code, 10 runs (376 atoms): 192 to 633 s each on 16 vCPUs (Intel Xeon)."]}